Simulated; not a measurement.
{"formula": "Mn3Ta2O8", "space_group": "I4_1/a", "property": "relaxed structure and ground state", "method": {"name": "B3LYP", "program": "dft", "in_general": "The crystal is relaxed with density functional theory in a plane-wave PAW code, using B3LYP, a hybrid functional that was fitted to molecules, with a fifth of exact exchange, with spin. DFT starts from a learned potential's guess (PET-MAD or PET-OMat) where that lies near the starting structure, and from the starting structure too where the guess goes far. A few collinear magnetic orders are tried wherever a moment survives, and the relaxation keeps the starting symmetry unless such an order lowers it. All this is at 0 K, for perfectly ordered crystals, without zero-point energy, spin–orbit coupling, a Hubbard U or long-range dispersion forces. Here r²SCAN relaxes each crystal first and searches its magnetic orders. B3LYP then relaxes it again on a coarser k-mesh, and its energy is corrected to the usual mesh by the change that r²SCAN shows between the two. In HSE06, where we tested it, that leaves an error of about 2 meV per atom in an insulator, and up to 20 in a metal. Where both functionals give a crystal no moments and a gap of over 0.15 eV, and r²SCAN shows that the coarser mesh displaces its structure, that is corrected in the same way."}, "values": {"volume_Å3_per_atom": 12.33, "density_g_per_cm3": 6.78, "formation_energy_eV_per_atom": -2.677, "band_gap_eV": 3.89, "least_direct_gap_eV": 3.92, "magnetic_order": "antiferromagnetic", "net_spin_moment_μB_per_formula_unit": 0.0, "largest_atomic_spin_moment_μB": 4.26}, "structure": {"origin_choice": 2, "cell": {"a": 11.381, "c": 9.901}, "sites": [["Mn", "4a", 0, 0.25, 0.125], ["Mn", "4b", 0, 0.25, 0.625], ["Mn", "16f", 0.1076, 0.0476, 0.4035], ["Ta", "16f", 0.0756, 0.0524, 0.8694], ["O", "16f", 0.0369, 0.3968, 0.0197], ["O", "16f", 0.0532, 0.3768, 0.4705], ["O", "16f", 0.0659, 0.4484, 0.7574], ["O", "16f", 0.1705, 0.4573, 0.2482]], "relaxed_in": "B3LYP", "starting_structure": "a measured one from the Crystallography Open Database", "before_relaxation": {"space_group": "I4_1/a", "origin_choice": 2, "cell": {"a": 11.213, "c": 9.772}, "sites": [["Mn", "4a", 0, 0.25, 0.125], ["Mn", "4b", 0, 0.25, 0.625], ["Mn", "16f", 0.1206, 0.0479, 0.4031], ["Ta", "16f", 0.0776, 0.0562, 0.8703], ["O", "16f", 0.0371, 0.3971, 0.0187], ["O", "16f", 0.0491, 0.379, 0.4598], ["O", "16f", 0.0589, 0.4478, 0.7507], ["O", "16f", 0.1828, 0.4632, 0.2421]]}}, "measured": ["Measured at 100 K: a = 11.213 Å and c = 9.772 Å (Rickert et al., Inorganic Chemistry, 2015; COD 4343261). The relaxed volume is 4.4% larger. In the measured cell, the relaxed fractional coordinates put every atom within 0.17 Å of its measured place."], "notes_on_the_results": {"notes": ["Relaxed Mn₃Ta₂O₈: space group I4_1/a, 52 atoms in the primitive cell, 12.33 Å³ per atom, 6.78 g/cm³", "Neighbours: Mn1 has 4 O at 2.01 Å [MnO₄ tetrahedron, angles 106 to 118°]. Mn2 has 8 O (4 at 2.19 and 4 at 2.72 Å). Mn3 has 6 O (3 at 2.01 to 2.13 and 3 at 2.39 to 2.74 Å) [1 more O at 2.94 Å]. Ta has 6 O at 1.92 to 2.13 Å [TaO₆ octahedron, uneven bonds, angles 74 to 106°]. O1 has 2 Mn at 2.01 and 2.59 Å and 2 Ta at 2.05 and 2.13 Å. O2 has 1 Ta at 1.96 Å and 3 Mn (1 at 2.13, 1 at 2.19 and 1 at 2.39 Å). O3 has 1 Ta at 1.95 Å and 3 Mn (1 at 2.01, 1 at 2.06 and 1 at 2.72 Å). O4 has 2 Ta at 1.92 and 2.02 Å (154° apart) and 1 Mn at 2.74 Å. The shortest Mn–Mn distance is 3.29 Å, Ta–Ta 3.33 Å and Mn–Ta 3.33 Å.", "Formation energy: −2.677 eV per atom, from antiferromagnetic δ-Mn (space group Im-3m, not its usual form), bcc Ta (space group Im-3m) and O₂ molecules.", "Magnetism: antiferromagnetic, with no net moment. Spins are opposed in all of the Mn3–Mn3 pairs at 3.29 Å and in all of the Mn2–Mn3 pairs at 3.41 Å. The moments within atomic spheres, whose radii are about 0.4 of each atom's shortest bond and so grow with it, are Mn1 ±3.98, Mn2 ±4.26, Mn3 ±4.05, O1 ±0.06 μB. r²SCAN searched the magnetic orders from 53 collinear starts, and its best with opposed spins was then relaxed in B3LYP, as were parallel spins. In B3LYP it lies 30 meV per Mn below them. In r²SCAN itself, the best order with opposed spins lies 36 meV per Mn below parallel spins.", "r²SCAN had relaxed the crystal to 11.89 Å³ per atom.", "Band gap (B3LYP): 3.89 eV, indirect, from the zone-boundary point k = (0.5, 0.5, 0.5) to Γ. The least direct gap is 3.92 eV, at Γ. On this structure r²SCAN's gap is 2.31 eV, and its least direct gap is 2.34 eV. Here k is in the reciprocal axes of the conventional cell."]}, "run_times": {"this_calculation": ["The learned potential PET-OMat, first guess at the structure, which DFT may not use (52 atoms): 11 s on 4 vCPUs (Intel Xeon).", "r²SCAN single point, 59 runs (52 atoms, spin-polarised): from 9 s to 81 s (both of those: 16 k-points, light settings) on 16 vCPUs, summing to 27 min.", "r²SCAN single point, 2 runs (52 atoms, 2×2×2 k-mesh, spin-polarised): 24 to 29 s each on 4 vCPUs (Intel Xeon).", "r²SCAN relaxation, 3 runs (52 atoms, 3×3×3 k-mesh, spin-polarised): from 30 s (7 steps) to 3.0 min (10 steps) on 16 vCPUs, summing to 4.5 min.", "B3LYP single point, 2 runs (52 atoms, 2×2×2 k-mesh, spin-polarised): 38 to 50 s each on 32 vCPUs (AMD EPYC).", "PBEsol+U single point, 2 runs (52 atoms, 4 k-points, spin-polarised): 1.7 to 2.0 min each on 4 vCPUs (Intel Xeon).", "B3LYP single point, 2 runs (52 atoms, 2×2×2 k-mesh, spin-polarised): 8.0 to 8.8 min each on 32 vCPUs (Intel Xeon).", "B3LYP relaxation, 2 runs (52 atoms, 2×2×2 k-mesh, spin-polarised, 8 steps): 2.1 to 5.0 min each on 32 vCPUs.", "r²SCAN single point with band energies, 2 runs (52 atoms, 4×4×4 k-mesh, spin-polarised): 83 s (bands at 30 k-points) and 2.0 min (bands at 27 k-points) on 16 vCPUs.", "B3LYP single point with band energies (52 atoms, 16 k-points, bands at 2 k-points, spin-polarised): 2.3 min on 32 vCPUs (AMD EPYC).", "Together these used 24 vCPU-hours."]}}